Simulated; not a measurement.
{"material": "amorphous Zr₀.₇La₀.₃O₁.₈₅ on Si", "family": "amorphous insulators on silicon, germanium and other cubic channels", "design": {"channel": "Si", "host": "Zr", "guest": "La", "share": 0.3, "nitrogen": 0}, "what": "one periodic stack of amorphous Zr₀.₇La₀.₃O₁.₈₅ and Si(001), with two interfaces", "formula": "La12Zr28O90Si88", "method": "A stack is periodic, with two abrupt interfaces on Si(001), and has no native oxide, interlayer, hydrogen or fixed charge. The insulator has just enough extra anions to take the electrons of the faces' cut bonds. The insulator was melted and quenched between the faces by the learned potential PET-MAD, with every mass set to 25 u, under restraints that keep the channel whole, its back bonds free of anions, the anions apart and the film unpolarised. Then r²SCAN relaxed it for up to about eight steps at one k-point, with the channel's inner planes held, and lined up the two sides by the potentials at their atoms. The insulator's edges are medians over 6 cells of the glass alone, which PET-MAD quenched and r²SCAN relaxed. They are from PBE0 with 1/ε∞ of exact exchange, in one snapshot of PET-MAD's zero-point and 300 K vibrations. The channel's edges are HSE06's at r²SCAN's lattice, with the valence edge raised as spin–orbit coupling raises r²SCAN's. The code is our DFT code, but for the channel's lattice and spin–orbit shift and the glass's ε∞, which are VASP's.", "check_against_measurements": {"summary": "This method failed its check, against internal photoemission from one group on 12 channels and photoemission from seven groups on silicon. Between channels, a change in the insulator's conduction edge over the channel's valence edge was 0.68 eV off (root mean square), where 0.5 was allowed and predicting no change gives 0.70. A change of insulator was 0.69 eV off for electrons, against 0.64, and 0.87 for holes, against 0.92. Without silica, both were about twice as far off as predicting no change. Against internal photoemission, the conduction edges of insulators other than silica lay 0.5 eV too low on silicon, on average, and 0.5 eV too high on germanium. Barriers for holes were 0.7 eV too high on average, and Al₂O₃'s and HfO₂'s on silicon 0.9 to 2.3 eV too high. Nine of the alloy channels weren't compared, SiGe among them. The channel's gap, which the barrier for electrons subtracts, is unchecked, as are the density, the permittivity and the bonds.", "properties": {}}, "caveats": ["The potential feels no long-range field, and it sets where the ions near the interface end up, and so the interface's dipole. Melting eight pairs again in r²SCAN moved their mean barriers by up to 0.7 eV, and the standard errors leave that out.", "A stack has a gap if r²SCAN gives it over 0.3 eV at its one k-point. The others are averaged in, and the mean is unsound if they are the majority.", "By our own rule, a cell is partly crystallised if its cations' strongest Bragg peak is over half a perfect crystal's. Glassy ones have 0.15 to 0.4 of it, and some lie between.", "The hybrid's gaps of these glasses can miss those of real films by about 2 eV either way. Silica's is 9.9 eV against a measured 8.9 (Afanas'ev and Stesmans, 2000)."], "why_null": "On silicon, melts by this potential put the conduction edges of Al₂O₃, AlN and ZrO₂ 0.9 to 1.7 eV below those from internal photoemission, so such melts' barriers are left null where the cations are mostly Al or mostly Zr.", "against_photoemission": "This very pair wasn't compared. In the check's ZrO₂ on Si, the insulator's conduction edge over the channel's valence edge is 0.57 eV below the median of 3 series of measurements (whose values span 1.0 eV), and the barrier for holes is 0.30 eV above the median of 3 series of measurements (whose values span 0.6 eV). This design may miss by another amount.", "this_stack": {"electron_barrier_ev": null, "hole_barrier_ev": null, "r2scan_gap_at_one_k_point_ev": 0.295}, "mean_of_all_stacks": {"electron_barrier_ev": null, "hole_barrier_ev": null, "percent_with_a_gap": 80.0}, "partly_crystallised": false, "strongest_bragg_peak_of_the_cations": 0.327, "mean_atom_of_the_channel_faces": {"bonds_to_insulator_anions": 1.938, "bonds_to_insulator_cations": 0.0, "bonds_along_the_face": 0.125, "share_with_under_four_bonds": 0.0}, "largest_force_left_ev_angstrom": 0.077, "quench_ps": 13.8, "structure_from_learned_potential": {"lattice_angstrom": [[10.88, 0.0, 0.0], [0.0, 10.88, 0.0], [0.0, 0.0, 32.02]], "sites_fractional": [["Si", 0.968, 0.9993, 0.4297], ["Si", 0.2815, 0.273, 0.4153], ["Si", 0.0278, 0.5038, 0.4274], ["Si", 0.2169, 0.7304, 0.4308], ["Si", 0.5361, 0.0476, 0.4257], ["Si", 0.7137, 0.2055, 0.4276], ["Si", 0.478, 0.4813, 0.4243], ["Si", 0.7799, 0.7719, 0.4287], ["Si", 0.1307, 0.3799, 0.3782], ["Si", 0.393, 0.1298, 0.3769], ["Si", 0.1203, 0.8833, 0.3874], ["Si", 0.3689, 0.6308, 0.3851], ["Si", 0.6283, 0.372, 0.3852], ["Si", 0.8656, 0.1252, 0.3812], ["Si", 0.629, 0.8788, 0.3868], ["Si", 0.8821, 0.6225, 0.3861], ["Si", 0.9986, 0.25, 0.3403], ["Si", 0.2516, 0.9999, 0.3417], ["Si", 0.002, 0.7528, 0.342], ["Si", 0.2541, 0.5073, 0.3384], ["Si", 0.5103, 0.2586, 0.3371], ["Si", 0.7475, 0.9965, 0.3395], ["Si", 0.5006, 0.7537, 0.3429], ["Si", 0.753, 0.5011, 0.3425], ["Si", 0.125, 0.125, 0.2973], ["Si", 0.375, 0.375, 0.2973], ["Si", 0.125, 0.625, 0.2973], ["Si", 0.375, 0.875, 0.2973], ["Si", 0.625, 0.125, 0.2973], ["Si", 0.875, 0.375, 0.2973], ["Si", 0.625, 0.625, 0.2973], ["Si", 0.875, 0.875, 0.2973], ["Si", 0.0, 0.0, 0.2548], ["Si", 0.25, 0.25, 0.2548], ["Si", 0.0, 0.5, 0.2548], ["Si", 0.25, 0.75, 0.2548], ["Si", 0.5, 0.0, 0.2548], ["Si", 0.75, 0.25, 0.2548], ["Si", 0.5, 0.5, 0.2548], ["Si", 0.75, 0.75, 0.2548], ["Si", 0.125, 0.375, 0.2124], ["Si", 0.375, 0.125, 0.2124], ["Si", 0.125, 0.875, 0.2124], ["Si", 0.375, 0.625, 0.2124], ["Si", 0.625, 0.375, 0.2124], ["Si", 0.875, 0.125, 0.2124], ["Si", 0.625, 0.875, 0.2124], ["Si", 0.875, 0.625, 0.2124], ["Si", 0.0, 0.25, 0.1699], ["Si", 0.25, 0.0, 0.1699], ["Si", 0.0, 0.75, 0.1699], ["Si", 0.25, 0.5, 0.1699], ["Si", 0.5, 0.25, 0.1699], ["Si", 0.75, 0.0, 0.1699], ["Si", 0.5, 0.75, 0.1699], ["Si", 0.75, 0.5, 0.1699], ["Si", 0.125, 0.125, 0.1274], ["Si", 0.375, 0.375, 0.1274], ["Si", 0.125, 0.625, 0.1274], ["Si", 0.375, 0.875, 0.1274], ["Si", 0.625, 0.125, 0.1274], ["Si", 0.875, 0.375, 0.1274], ["Si", 0.625, 0.625, 0.1274], ["Si", 0.875, 0.875, 0.1274], ["Si", 0.0003, 0.0012, 0.085], ["Si", 0.2565, 0.2455, 0.0841], ["Si", 0.0043, 0.4972, 0.0838], ["Si", 0.2524, 0.7453, 0.0829], ["Si", 0.5001, 0.0001, 0.0843], ["Si", 0.7484, 0.253, 0.0828], ["Si", 0.504, 0.4955, 0.0858], ["Si", 0.7514, 0.7483, 0.0869], ["Si", 0.133, 0.3696, 0.0415], ["Si", 0.3819, 0.1223, 0.0387], ["Si", 0.1244, 0.8746, 0.0422], ["Si", 0.3791, 0.6108, 0.041], ["Si", 0.6135, 0.3699, 0.0401], ["Si", 0.8778, 0.126, 0.0412], ["Si", 0.63, 0.8741, 0.045], ["Si", 0.8753, 0.6269, 0.0441], ["Si", 0.025, 0.2292, 0.999], ["Si", 0.2281, 0.0167, 0.9983], ["Si", 0.9763, 0.7718, 0.0014], ["Si", 0.2829, 0.4567, 0.9957], ["Si", 0.4739, 0.2357, 0.9812], ["Si", 0.771, 0.9776, 0.0018], ["Si", 0.5243, 0.7301, 0.0048], ["Si", 0.7262, 0.5249, 0.0041], ["La", 0.0059, 0.4955, 0.9344], ["O", 0.3758, 0.0622, 0.6294], ["Zr", 0.3389, 0.7642, 0.8296], ["O", 0.2557, 0.9597, 0.9507], ["La", 0.2704, 0.697, 0.5435], ["O", 0.5659, 0.4983, 0.9112], ["O", 0.6718, 0.0356, 0.8394], ["O", 0.3753, 0.3757, 0.4361], ["O", 0.3969, 0.4449, 0.7081], ["O", 0.6042, 0.707, 0.7095], ["O", 0.9783, 0.5706, 0.7917], ["Zr", 0.2359, 0.2378, 0.7596], ["O", 0.3107, 0.8948, 0.6828], ["Zr", 0.5601, 0.8247, 0.5796], ["O", 0.3829, 0.7305, 0.7628], ["O", 0.1215, 0.6155, 0.4421], ["O", 0.264, 0.4922, 0.5328], ["O", 0.713, 0.3703, 0.7161], ["Zr", 0.2534, 0.3262, 0.5515], ["O", 0.0407, 0.708, 0.9614], ["O", 0.8729, 0.8737, 0.9867], ["Zr", 0.2265, 0.9167, 0.6158], ["O", 0.2666, 0.5548, 0.6383], ["O", 0.7374, 0.7106, 0.4719], ["Zr", 0.7185, 0.8548, 0.8375], ["O", 0.2579, 0.2209, 0.6959], ["La", 0.486, 0.0492, 0.7988], ["O", 0.6004, 0.2741, 0.9567], ["O", 0.0728, 0.8042, 0.6915], ["O", 0.4257, 0.6735, 0.8802], ["O", 0.3057, 0.9446, 0.8517], ["O", 0.7076, 0.8495, 0.7679], ["O", 0.2935, 0.5697, 0.8193], ["O", 0.6668, 0.3959, 0.8473], ["O", 0.7912, 0.4798, 0.9602], ["O", 0.9639, 0.5577, 0.6154], ["O", 0.1478, 0.3255, 0.6051], ["O", 0.9069, 0.2529, 0.6653], ["O", 0.9157, 0.3137, 0.5577], ["La", 0.2554, 0.0343, 0.4923], ["O", 0.8827, 0.3472, 0.8049], ["O", 0.3938, 0.2825, 0.7854], ["O", 0.9871, 0.416, 0.4659], ["O", 0.2199, 0.6489, 0.7134], ["Zr", 0.3056, 0.0735, 0.8988], ["O", 0.3781, 0.19, 0.5367], ["O", 0.5252, 0.8182, 0.8178], ["O", 0.2933, 0.0454, 0.753], ["O", 0.1646, 0.7737, 0.7953], ["Zr", 0.1037, 0.6036, 0.8367], ["O", 0.6192, 0.2283, 0.6114], ["O", 0.6091, 0.8381, 0.6424], ["Zr", 0.0286, 0.2752, 0.852], ["O", 0.4868, 0.7258, 0.5296], ["O", 0.9503, 0.6079, 0.8722], ["O", 0.4393, 0.1206, 0.9468], ["O", 0.2464, 0.9304, 0.5554], ["Zr", 0.2031, 0.8418, 0.7333], ["O", 0.7868, 0.2349, 0.4707], ["O", 0.5197, 0.9886, 0.7263], ["O", 0.9127, 0.129, 0.8441], ["O", 0.7575, 0.4126, 0.6287], ["Zr", 0.7174, 0.2461, 0.6671], ["La", 0.7699, 0.645, 0.6402], ["La", 0.4204, 0.6871, 0.6661], ["La", 0.2529, 0.7367, 0.9407], ["O", 0.6257, 0.8763, 0.8976], ["O", 0.4569, 0.1383, 0.8688], ["O", 0.5233, 0.2211, 0.6954], ["Zr", 0.5828, 0.6927, 0.7694], ["O", 0.1286, 0.1244, 0.9873], ["O", 0.5029, 0.5118, 0.7798], ["Zr", 0.3861, 0.0728, 0.6934], ["O", 0.1269, 0.226, 0.5236], ["O", 0.7024, 0.7091, 0.5689], ["O", 0.0003, 0.0743, 0.4718], ["O", 0.4582, 0.0154, 0.4664], ["O", 0.5707, 0.9968, 0.5627], ["O", 0.984, 0.2948, 0.9567], ["O", 0.0901, 0.4318, 0.6739], ["O", 0.1719, 0.4143, 0.7577], ["Zr", 0.6057, 0.0644, 0.9098], ["La", 0.0657, 0.9769, 0.8239], ["O", 0.1867, 0.7332, 0.8741], ["O", 0.4676, 0.7738, 0.9596], ["Zr", 0.4779, 0.1352, 0.5843], ["La", 0.9486, 0.4166, 0.7314], ["Zr", 0.6651, 0.9011, 0.6981], ["O", 0.6347, 0.6382, 0.9837], ["O", 0.2536, 0.7929, 0.4746], ["Zr", 0.262, 0.3779, 0.6535], ["O", 0.1052, 0.1964, 0.7995], ["O", 0.7164, 0.1984, 0.8923], ["La", 0.9085, 0.7525, 0.7518], ["O", 0.3708, 0.3468, 0.9761], ["O", 0.2132, 0.1933, 0.4489], ["Zr", 0.8244, 0.5243, 0.8335], ["O", 0.5355, 0.5424, 0.4651], ["O", 0.9243, 0.5982, 0.6989], ["O", 0.2259, 0.524, 0.9546], ["O", 0.1566, 0.1567, 0.8813], ["Zr", 0.582, 0.4169, 0.5989], ["O", 0.0495, 0.9529, 0.7518], ["O", 0.8776, 0.38, 0.884], ["O", 0.5636, 0.5693, 0.6309], ["Zr", 0.5822, 0.6889, 0.9114], ["Zr", 0.5468, 0.3445, 0.7419], ["Zr", 0.959, 0.2596, 0.4994], ["Zr", 0.6274, 0.6232, 0.5125], ["Zr", 0.3098, 0.541, 0.7541], ["O", 0.1248, 0.4338, 0.8644], ["Zr", 0.7528, 0.2215, 0.8296], ["O", 0.3986, 0.3386, 0.6049], ["O", 0.0949, 0.0279, 0.6327], ["O", 0.8961, 0.8475, 0.8259], ["Zr", 0.704, 0.3722, 0.9158], ["O", 0.6236, 0.4613, 0.5433], ["O", 0.7435, 0.6047, 0.7828], ["La", 0.9652, 0.0174, 0.6825], ["O", 0.6996, 0.03, 0.9618], ["O", 0.705, 0.6693, 0.8637], ["O", 0.6277, 0.2172, 0.7824], ["O", 0.8788, 0.8812, 0.44], ["La", 0.4493, 0.4428, 0.8506], ["O", 0.391, 0.7862, 0.6038], ["O", 0.1427, 0.7515, 0.6117], ["O", 0.7431, 0.068, 0.6822], ["Zr", 0.9583, 0.3727, 0.6148], ["O", 0.8334, 0.8369, 0.6879], ["Zr", 0.0931, 0.6309, 0.6583]]}, "structure_after_r2scan": {"lattice_angstrom": [[10.88, 0.0, 0.0], [0.0, 10.88, 0.0], [0.0, 0.0, 32.02]], "sites_fractional": [["Si", 0.9639, 0.9981, 0.4302], ["Si", 0.2787, 0.2709, 0.4146], ["Si", 0.0257, 0.5031, 0.4277], ["Si", 0.2128, 0.7315, 0.4307], ["Si", 0.5331, 0.049, 0.4266], ["Si", 0.709, 0.2052, 0.4279], ["Si", 0.473, 0.4796, 0.4248], ["Si", 0.7763, 0.7707, 0.429], ["Si", 0.1271, 0.3799, 0.3776], ["Si", 0.3932, 0.1262, 0.3758], ["Si", 0.1171, 0.8837, 0.387], ["Si", 0.3664, 0.6316, 0.3855], ["Si", 0.6268, 0.372, 0.3857], ["Si", 0.8622, 0.1262, 0.3815], ["Si", 0.6244, 0.8794, 0.3869], ["Si", 0.8794, 0.6219, 0.3858], ["Si", 0.9968, 0.2482, 0.3406], ["Si", 0.2498, 0.9992, 0.3417], ["Si", 0.0006, 0.7516, 0.3422], ["Si", 0.2532, 0.507, 0.3391], ["Si", 0.5096, 0.2586, 0.3377], ["Si", 0.7462, 0.9955, 0.34], ["Si", 0.4996, 0.7524, 0.3432], ["Si", 0.751, 0.5, 0.3426], ["Si", 0.125, 0.125, 0.2973], ["Si", 0.375, 0.375, 0.2973], ["Si", 0.125, 0.625, 0.2973], ["Si", 0.375, 0.875, 0.2973], ["Si", 0.625, 0.125, 0.2973], ["Si", 0.875, 0.375, 0.2973], ["Si", 0.625, 0.625, 0.2973], ["Si", 0.875, 0.875, 0.2973], ["Si", 0.0, 0.0, 0.2548], ["Si", 0.25, 0.25, 0.2548], ["Si", 0.0, 0.5, 0.2548], ["Si", 0.25, 0.75, 0.2548], ["Si", 0.5, 0.0, 0.2548], ["Si", 0.75, 0.25, 0.2548], ["Si", 0.5, 0.5, 0.2548], ["Si", 0.75, 0.75, 0.2548], ["Si", 0.125, 0.375, 0.2124], ["Si", 0.375, 0.125, 0.2124], ["Si", 0.125, 0.875, 0.2124], ["Si", 0.375, 0.625, 0.2124], ["Si", 0.625, 0.375, 0.2124], ["Si", 0.875, 0.125, 0.2124], ["Si", 0.625, 0.875, 0.2124], ["Si", 0.875, 0.625, 0.2124], ["Si", 0.0, 0.25, 0.1699], ["Si", 0.25, 0.0, 0.1699], ["Si", 0.0, 0.75, 0.1699], ["Si", 0.25, 0.5, 0.1699], ["Si", 0.5, 0.25, 0.1699], ["Si", 0.75, 0.0, 0.1699], ["Si", 0.5, 0.75, 0.1699], ["Si", 0.75, 0.5, 0.1699], ["Si", 0.125, 0.125, 0.1274], ["Si", 0.375, 0.375, 0.1274], ["Si", 0.125, 0.625, 0.1274], ["Si", 0.375, 0.875, 0.1274], ["Si", 0.625, 0.125, 0.1274], ["Si", 0.875, 0.375, 0.1274], ["Si", 0.625, 0.625, 0.1274], ["Si", 0.875, 0.875, 0.1274], ["Si", 0.9991, 0.0019, 0.0851], ["Si", 0.2554, 0.2449, 0.0844], ["Si", 0.0028, 0.4981, 0.0842], ["Si", 0.2509, 0.7457, 0.0832], ["Si", 0.4987, 0.0004, 0.0846], ["Si", 0.7473, 0.2538, 0.0828], ["Si", 0.5042, 0.4942, 0.0857], ["Si", 0.75, 0.7487, 0.087], ["Si", 0.129, 0.369, 0.0424], ["Si", 0.3764, 0.1181, 0.0389], ["Si", 0.12, 0.8721, 0.0423], ["Si", 0.375, 0.609, 0.0419], ["Si", 0.609, 0.3654, 0.0389], ["Si", 0.8751, 0.1257, 0.0412], ["Si", 0.6263, 0.8733, 0.045], ["Si", 0.8716, 0.6246, 0.044], ["Si", 0.0224, 0.2291, 0.9991], ["Si", 0.2217, 0.0149, 0.9988], ["Si", 0.9706, 0.7707, 0.0018], ["Si", 0.2765, 0.4569, 0.9968], ["Si", 0.468, 0.2371, 0.9844], ["Si", 0.7681, 0.9762, 0.0023], ["Si", 0.5194, 0.7277, 0.0058], ["Si", 0.721, 0.5229, 0.0045], ["La", 0.998, 0.4954, 0.935], ["O", 0.3631, 0.0621, 0.6296], ["Zr", 0.3263, 0.765, 0.8307], ["O", 0.2472, 0.9567, 0.9511], ["La", 0.2599, 0.6992, 0.5435], ["O", 0.5542, 0.4989, 0.9118], ["O", 0.6582, 0.0376, 0.8382], ["O", 0.3709, 0.3725, 0.4361], ["O", 0.3841, 0.4464, 0.708], ["O", 0.5891, 0.7054, 0.71], ["O", 0.9652, 0.5713, 0.7919], ["Zr", 0.2214, 0.2377, 0.7602], ["O", 0.2951, 0.8955, 0.6832], ["Zr", 0.5491, 0.8237, 0.5806], ["O", 0.3704, 0.7294, 0.7641], ["O", 0.1192, 0.6152, 0.4417], ["O", 0.2585, 0.4948, 0.5333], ["O", 0.7008, 0.3688, 0.7166], ["Zr", 0.2465, 0.3288, 0.5521], ["O", 0.0338, 0.7069, 0.9614], ["O", 0.869, 0.8731, 0.986], ["Zr", 0.2146, 0.9179, 0.6159], ["O", 0.2535, 0.5535, 0.6386], ["O", 0.7319, 0.7091, 0.4719], ["Zr", 0.7039, 0.8582, 0.8387], ["O", 0.2444, 0.2204, 0.6963], ["La", 0.4706, 0.0533, 0.8], ["O", 0.5889, 0.2656, 0.954], ["O", 0.0578, 0.8019, 0.693], ["O", 0.4136, 0.6772, 0.8812], ["O", 0.2947, 0.9462, 0.8525], ["O", 0.694, 0.8488, 0.7671], ["O", 0.2809, 0.5689, 0.8201], ["O", 0.6549, 0.3962, 0.848], ["O", 0.7833, 0.4774, 0.9599], ["O", 0.9531, 0.5575, 0.6158], ["O", 0.1379, 0.3271, 0.6046], ["O", 0.8946, 0.25, 0.6659], ["O", 0.9101, 0.3112, 0.5583], ["La", 0.2504, 0.036, 0.493], ["O", 0.8679, 0.3482, 0.8046], ["O", 0.379, 0.2832, 0.7863], ["O", 0.9819, 0.4167, 0.466], ["O", 0.21, 0.6499, 0.7136], ["Zr", 0.2941, 0.0759, 0.8997], ["O", 0.3684, 0.1888, 0.5375], ["O", 0.5133, 0.8197, 0.8184], ["O", 0.2794, 0.0457, 0.7537], ["O", 0.1511, 0.7751, 0.7956], ["Zr", 0.0905, 0.6042, 0.8373], ["O", 0.6095, 0.2265, 0.6126], ["O", 0.5933, 0.8399, 0.6435], ["Zr", 0.016, 0.2754, 0.8533], ["O", 0.4783, 0.7236, 0.5302], ["O", 0.9367, 0.6068, 0.8723], ["O", 0.4281, 0.1178, 0.9486], ["O", 0.2291, 0.9293, 0.5554], ["Zr", 0.1888, 0.8427, 0.734], ["O", 0.7807, 0.2342, 0.4712], ["O", 0.5049, 0.9888, 0.7267], ["O", 0.8999, 0.1291, 0.8441], ["O", 0.7469, 0.4129, 0.6296], ["Zr", 0.705, 0.2441, 0.6683], ["La", 0.7584, 0.6455, 0.6411], ["La", 0.4073, 0.6874, 0.6663], ["La", 0.2457, 0.7357, 0.9412], ["O", 0.615, 0.8799, 0.8986], ["O", 0.4416, 0.1474, 0.8698], ["O", 0.5087, 0.2217, 0.6961], ["Zr", 0.5699, 0.6929, 0.7702], ["O", 0.1267, 0.1258, 0.9866], ["O", 0.4898, 0.5109, 0.7799], ["Zr", 0.3722, 0.0725, 0.694], ["O", 0.1241, 0.2317, 0.5209], ["O", 0.6935, 0.711, 0.5695], ["O", 0.995, 0.0723, 0.4725], ["O", 0.4539, 0.0183, 0.467], ["O", 0.5577, 0.9955, 0.5635], ["O", 0.9798, 0.2947, 0.9568], ["O", 0.0765, 0.429, 0.6735], ["O", 0.1594, 0.4149, 0.7573], ["Zr", 0.5933, 0.0714, 0.9136], ["La", 0.0511, 0.9786, 0.8243], ["O", 0.1744, 0.7321, 0.8745], ["O", 0.46, 0.7713, 0.9609], ["Zr", 0.4678, 0.1353, 0.5852], ["La", 0.9341, 0.4171, 0.7326], ["Zr", 0.6515, 0.8999, 0.6998], ["O", 0.6299, 0.6369, 0.9845], ["O", 0.2466, 0.7961, 0.4744], ["Zr", 0.2505, 0.3772, 0.6542], ["O", 0.0885, 0.199, 0.7991], ["O", 0.7072, 0.198, 0.8921], ["La", 0.8949, 0.7528, 0.7525], ["O", 0.3641, 0.3476, 0.9771], ["O", 0.2063, 0.1822, 0.4444], ["Zr", 0.8107, 0.5247, 0.8336], ["O", 0.5303, 0.5398, 0.4656], ["O", 0.9116, 0.5972, 0.6994], ["O", 0.2168, 0.5234, 0.9559], ["O", 0.1438, 0.1566, 0.881], ["Zr", 0.573, 0.4168, 0.5996], ["O", 0.0357, 0.9545, 0.7517], ["O", 0.8665, 0.3787, 0.8839], ["O", 0.5509, 0.5714, 0.63], ["Zr", 0.5714, 0.69, 0.912], ["Zr", 0.5342, 0.3457, 0.7425], ["Zr", 0.9523, 0.2591, 0.4999], ["Zr", 0.6205, 0.623, 0.5132], ["Zr", 0.2974, 0.5408, 0.7547], ["O", 0.113, 0.4337, 0.865], ["Zr", 0.74, 0.2211, 0.8297], ["O", 0.3887, 0.3383, 0.6056], ["O", 0.0822, 0.0278, 0.6326], ["O", 0.8814, 0.8498, 0.8257], ["Zr", 0.693, 0.3719, 0.9159], ["O", 0.6155, 0.4615, 0.5442], ["O", 0.7299, 0.6031, 0.7827], ["La", 0.9514, 0.0158, 0.6823], ["O", 0.6953, 0.0314, 0.9628], ["O", 0.6924, 0.6706, 0.8637], ["O", 0.6134, 0.2193, 0.7827], ["O", 0.8749, 0.8797, 0.44], ["La", 0.4354, 0.4389, 0.8516], ["O", 0.3775, 0.7873, 0.6034], ["O", 0.1313, 0.752, 0.6133], ["O", 0.7307, 0.0677, 0.6853], ["Zr", 0.9482, 0.372, 0.616], ["O", 0.8187, 0.8343, 0.6868], ["Zr", 0.0815, 0.6301, 0.6589]]}, "definitions": "The barrier for holes is the channel's valence edge less the insulator's, and that for electrons is the insulator's conduction edge less the channel's. By our own rule, the glass's valence edge passes over one filled level for every 20 anions, which in oxides usually puts it 0.2 to 0.7 eV under the highest, and with nitrogen can put it further. Its conduction edge passes over up to as many empty levels that are spread over fewer than ten atoms.", "run_times": ["r²SCAN and HSE06 on the channel's crystal in our DFT code (8 atoms): 26 s on 16 vCPUs (Intel Xeon).", "melt, quench and vibrations of the glass with PET-MAD, 6 runs (97 atoms): 1,274 to 2,112 s each on 4 vCPUs (AMD EPYC, Intel Xeon).", "r²SCAN relaxation of the glass in our DFT code, 6 runs (97 atoms): 145 to 419 s each on 16 vCPUs (AMD EPYC).", "levels of the glass in our DFT code, once with HSE06 and twice with dielectric-dependent PBE0, 6 runs (97 atoms): 240 to 477 s each on 16 vCPUs (AMD EPYC, Intel Xeon).", "melt and quench of the insulator on the channel with PET-MAD, 10 runs (218 atoms): 539 to 1,096 s each on 16 vCPUs (AMD EPYC, Intel Xeon).", "r²SCAN relaxation of the stack in our DFT code, 10 runs (218 atoms): 180 to 417 s each on 16 vCPUs (AMD EPYC, Intel Xeon)."]}